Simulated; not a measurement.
{"formula": "K2CaMgAs2", "space_group": "P-4m2", "property": "relaxed structure and formation energy", "method": {"name": "r²SCAN+rVV10", "program": "dft"}, "notes": ["A learned potential took the relaxation's first steps, and DFT finished it. No distortion of lower symmetry was looked for, except any that an order of spins or orbitals brings, so the crystal may be unstable against one.", "The hull is built from a list of measured and predicted phases of these elements, in the same method. Most of those were relaxed by a learned potential and then loosely by DFT, which in a few left the potential's cell as it was.", "The formation energy is relative to bcc K, fcc Ca, hcp Mg and grey As.", "Our list of phases has no other structure of this formula, so none was compared.", "The gap in r²SCAN+rVV10 is typically 20 to 30% too narrow, by our tests."], "values": {"formation_energy_eV_per_atom": -0.929, "energy_above_hull_meV_per_atom": 15, "cohesive_energy_eV_per_atom": 2.93, "band_gap_eV": 1.73, "gap_is_direct": false, "least_direct_gap_eV": 1.8, "density_g_per_cm3": 2.76, "volume_Å3_per_atom": 29.35, "magnetic_order": "none", "dimensions_of_bonding": 3, "is_polar": false, "nearest_neighbours_Å": {"Ca–As": 2.84, "Mg–As": 2.84, "K–As": 3.36}, "neighbours": {"K": "5 As (1 at 3.36 and 4 at 3.62 Å) [KAs₅ square pyramid]", "Ca": "4 As at 2.84 Å [CaAs₄ tetrahedron, angles 107 to 115°]", "Mg": "4 As at 2.84 Å [MgAs₄ tetrahedron, angles 107 to 115°]", "As": "2 Ca at 2.84 Å, 2 Mg at 2.84 Å and 5 K (1 at 3.36 and 4 at 3.62 Å)"}, "shortest_distances_of_other_pairs_Å": {"Ca–Mg": 3.38, "K–Ca": 3.7, "K–Mg": 3.7, "K–K": 3.96}, "lowest_mixture_of_other_formulas": [{"formula": "KCaAs", "space_group": "P4/nmm", "share_of_atoms": 0.5, "formation_energy_eV_per_atom": -1.036, "structure_is_by_analogy": true}, {"formula": "KMgAs", "space_group": "P4/nmm", "share_of_atoms": 0.5, "formation_energy_eV_per_atom": -0.853, "structure_is_from": "the Materials Project"}], "energy_above_that_mixture_meV_per_atom": 15}, "structure": {"cell": {"a": 4.778, "c": 7.714}, "sites": [["K", "2g", 0, 0.5, 0.3661], ["Ca", "1a", 0, 0, 0], ["Mg", "1b", 0.5, 0.5, 0], ["As", "2g", 0, 0.5, 0.8021]], "relaxed_in": "r²SCAN+rVV10", "before_relaxation": {"source": "a calculated one from the Open Quantum Materials Database", "space_group": "P-4m2", "cell": {"a": 4.813, "c": 7.851}, "sites": [["K", "2g", 0, 0.5, 0.3638], ["Ca", "1a", 0, 0, 0], ["Mg", "1b", 0.5, 0.5, 0], ["As", "2g", 0, 0.5, 0.8017]]}}, "notes_on_the_results": {"notes": ["Through its 4 As, Ca shares edges with 4 Mg, and corners with 4 Ca (Ca–As–Ca 115°). Through its 4 As, Mg shares edges with 4 Ca, and corners with 4 Mg (Mg–As–Mg 115°). That count leaves out K.", "No moments survive from a start with parallel spins.", "The band gap is indirect, from a point near k = (0.24, 0.24, 0.44) to Γ. The least direct gap lies at Γ. Here k is in the reciprocal axes of the conventional cell."], "on_the_method": {"known_error": "On compounds with a large volume per atom in our tests, it missed measured formation enthalpies by 0.06 eV per atom and volumes by 1.7% on average. Its competing phases and elements may have used any of our builds. Put on one zero, their energies agreed within 0.13 meV per atom in nine of ten, but about one magnetic run in fifty ended in another state."}}, "run_times": {"relaxation_and_ground_state": ["The learned potential PET-MAD, first guess at the structure, which DFT may not use (6 atoms): 18 s on 4 vCPUs (AMD EPYC).", "r²SCAN+rVV10 single point, 2 runs (6 atoms): 12 s (216 k-points) and 18 s (75 k-points, spin-polarised) on 4 vCPUs (Intel Xeon).", "r²SCAN+rVV10 relaxation (6 atoms, 75 k-points, 5 steps): 22 s on 4 vCPUs (Intel Xeon).", "r²SCAN+rVV10 single point with band energies, 3 runs (6 atoms, 75 k-points): from 14 s (bands at 12 k-points) to 19 s (bands at 32 k-points) on 4 vCPUs (Intel Xeon), summing to 49 s.", "Together these used 7.9 vCPU-minutes."]}}